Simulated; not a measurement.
{"formula": "Ba3SrSb2O9", "space_group": "P-1", "property": "point defect", "of": {"defect": "Sr vacancy", "site": ["Sr", "1b", 0, 0, 0.5]}, "method": {"name": "HSE06 supercell at one k-point, with the atoms held where r²SCAN left them after a search in PBEsol, and corrected for its size", "program": "VASP 6.6.1, with our DFT code for the band gap and the permittivities, and pydefect 0.10.1 for the correction", "known_error": "This sort of defect wasn't checked systematically, but donors' levels deeper than 0.1 eV were 0.3 eV from measured ones on average, and anion vacancies' 0.5 eV; it binds localised holes less deeply than our study in r²SCAN, by up to 2 eV in the widest gaps."}, "notes": ["VASP then ran HSE06 on seven of the defect's structures and on the perfect cell, with the atoms held. Those are the states that were stable in r²SCAN or might become so, and the hybrid hasn't tested any other charge. The valence-band top is the perfect cell's highest level, moved by r²SCAN's step from its k-point to the true top, and the gap of 5.1 eV is HSE06's by our DFT code. These values leave out spin–orbit coupling, which hardly changes the ground state's gap.", "Only the nearest neighbours are listed, so longer bonds may be left out.", "The remaining notes are on the crystal's structure and ground state.", "The gap in r²SCAN is typically 20 to 30% too narrow, by our tests."], "caution": "Some of these results are doubtful; see the notes after them.", "values": {"host_band_gap_eV": 5.12, "stable_charges": null, "transition_levels": [{"charges": "+4/+3", "above_valence_band_eV": 0.81, "below_conduction_band_eV": 4.31}, {"charges": "+3/+2", "above_valence_band_eV": 0.84, "below_conduction_band_eV": 4.28}, {"charges": "+2/+1", "above_valence_band_eV": 0.88, "below_conduction_band_eV": 4.25}, {"charges": "+1/-2", "above_valence_band_eV": null, "below_conduction_band_eV": null}]}, "structure": {"cell": {"a": 6.114, "b": 6.118, "c": 15.173, "alpha": 90.17, "beta": 91.99, "gamma": 119.79}, "sites": [["Ba", "2i", 0.0115, 1.005, 0.2498], ["Ba", "2i", 0.3087, 0.6465, 0.9067], ["Ba", "2i", 0.3567, 0.6781, 0.5976], ["Sr", "1a", 0, 0, 0], ["Sr", "1b", 0, 0, 0.5], ["Sb", "2i", 0.3087, 0.6493, 0.344], ["Sb", "2i", 0.3591, 0.6874, 0.1562], ["O", "2i", 0.0542, 0.5641, 0.2346], ["O", "2i", 0.0815, 0.327, 0.3939], ["O", "2i", 0.1761, 0.8421, 0.3981], ["O", "2i", 0.1774, 0.3999, 0.0767], ["O", "2i", 0.2756, 0.908, 0.0906], ["O", "2i", 0.3131, 0.1996, 0.891], ["O", "2i", 0.4151, 0.2602, 0.5713], ["O", "2i", 0.4378, 0.486, 0.2544], ["O", "2i", 0.5151, 0.9468, 0.2612]], "relaxed_in": "r²SCAN", "starting_structure": "a measured one from the Crystallography Open Database"}, "ground_state": {"method": "r²SCAN", "program": "our DFT code", "energy_above_hull_meV_per_atom": 0, "magnetic_order": "none"}, "notes_on_the_results": {"notes": ["Charges from +4 to −2 were calculated, in a supercell of 90 atoms whose images lie 10.6 Å apart. There, at one mean-value k-point, away from Γ, VASP relaxed 56 defect structures with PBEsol, and then, with r²SCAN, the best at each charge that the defect held. A relaxation stops, often at its first step in the second functional, once it is predicted to gain under 4 meV more in the first or 8 meV in the second, and that gain is counted. One that runs out of steps may have up to 50 meV left. The size correction (after Kumagai and Oba) uses a static permittivity of 16 to 28 by axis. Of two sites it is on the one that is lowest at a charge of −2, by 0.01 eV in PBEsol. Its other charges were started only there, and on another site its levels may differ.", "The study in r²SCAN has these doubts. The closed shell at a charge of 0 came out unstable beside a stable open one, from whose structure it wasn't started. So a lower form or spin of it may have been missed, and its energy and levels aren't settled. By this method a hole also traps itself in the perfect crystal, by 0.89 eV, so no more than the rest of its depth binds it to the defect. The hybrid ran only on its structures, so a level beside a charge of 0 isn't settled here either.", "A hybrid can put a charge's structures and spins in another order than r²SCAN does, and tends to favour bonds between anions. So any other one that r²SCAN had relaxed was to be repeated too, if by r²SCAN's differences of energy it would come within 0.2 eV of being stable in HSE06, or within 0.8 eV where it has more such bonds than r²SCAN's choice. That added one run, at a charge of +2. For the charge of +2, a state with one more such bond and no unpaired electron lies 0.12 eV below the first one that HSE06 ran, and takes its place. r²SCAN had put it about as low as its own choice.", "As the Fermi level rises through the gap, the defect's charge seems to go from +4 to +3, then +2, then +1, then −2. (+4/+3) lies 0.81 eV above the valence-band top and 4.31 eV below the conduction-band bottom. (+3/+2) lies 0.84 eV above the valence-band top and 4.28 eV below the conduction-band bottom. (+2/+1) lies 0.88 eV above the valence-band top and 4.25 eV below the conduction-band bottom. (+1/−2) isn't settled, and came out 1.25 eV above the valence-band top and 3.88 eV below the conduction-band bottom. It takes more than one electron at once (negative U), and there the charge 0 lies 0.42 eV higher and −1 lies 0.32 eV higher.", "Counting from the valence-band top, the study from r²SCAN's energies, in the same gap, has (+4/+3) at 0.62 eV; (+3/+2) at 0.91 eV; (+2/+1) at 0.97 eV; (+1/−1) at 1.10 eV; (−1/−2) at 1.37 eV. That study's energy at a charge of −1 isn't plain r²SCAN's, whose self-interaction tends to spread a carrier. The trapped hole's energy is taken from its orbital, as calculated in the same structure without that carrier. Not all of that study's levels are settled.", "At a charge of −2, its 6 nearest O (at first 2.37 to 2.44 Å away) move by under 0.05 Å on average. At a charge of +1, with one unpaired electron and 67% of the atoms' spin on one O, one O atom nearby moves 2.1 Å, and then has 1 O at 1.37 Å. At a charge of +2, one O atom nearby moves 2.2 Å, into the empty site, and then has 2 O at 1.48 Å. At a charge of +3, with one unpaired electron and 92% of the atoms' spin on three O, one O atom nearby moves 2.2 Å, into the empty site, and then has 2 O at 1.37 Å. At a charge of +4, one O atom nearby moves 2.5 Å, into the empty site, and then has 2 O at 1.44 to 1.47 Å, while one other O atom moves 1.6 Å, and 4 atoms have between them formed 3 O–O bonds of 1.44 to 1.47 Å.", "At a charge of +1, HSE06 leaves a force of 1.9 eV/Å, net of any in the perfect cell, on an atom, so that state might gain up to some tenths of an eV by relaxing. With self-interaction taken out, the study in r²SCAN traps a hole 1.37 eV from the valence-band top, at a charge of −1. Methods can differ by half an eV or more on such a carrier, even on one structure.", "At a charge of +4, +3 and +2 at least one starting structure didn't settle, or rearranged the whole cell, and is left out. At a charge of 0 or above, the vacancy's holes can bond the anions around it in many ways. So further starting structures brought those anions together, or moved one towards the empty site. The most promising new structures, if any, were also relaxed in r²SCAN, and count where it finds them clearly lower. A still lower one isn't ruled out.", "The charges +3 and +2 are stable by 0.02 eV at most, which is within this method's error, so they may not all be stable. In the study in r²SCAN, the last hole at a charge of +4, +3 and +2 is bound hardly more deeply, if at all, than one that traps itself in the perfect crystal, which gains 0.89 eV with its self-interaction avoided. So it may belong or pass to the host, and those charges may not be stable. HSE06 often makes so wide a gap too narrow, by a few tenths of an eV or, in the widest, by over 2 eV, so levels may lie further from one edge or both than is given, and one just inside the true gap may be missed."]}, "run_times": {"this_property": ["Our DFT code, r²SCAN single point (30 atoms, 24 k-points): 8 s on 16 vCPUs (Intel Xeon).", "Our DFT code, HSE06 single point with band energies (30 atoms, 12 k-points, bands at 4 k-points): 5.0 min on 16 vCPUs (Intel Xeon).", "Our DFT code, r²SCAN single point with band energies (30 atoms, 50 k-points, bands at 4 k-points): 22 s on 16 vCPUs (Intel Xeon).", "Our DFT code, r²SCAN DFPT Γ-point phonons, permittivity and Born charges with their ground state (30 atoms, 24 k-points, further k-points of its own for the field's response): 2.7 min on 16 vCPUs (AMD EPYC).", "pydefect, finite-size charge corrections, 65 runs: 1 to 4 s each on 4 vCPUs, summing to 2.6 min.", "Its runs, timed or not, include those on the perfect crystal, and the semilocal search for the defect's structures."]}}